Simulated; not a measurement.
{"property": "capture of carriers at a defect's level", "host": "wurtzite GaN", "formula": "GaN", "space_group": "P6_3mc", "defect": "a vacancy of Ga next to a vacancy of N", "symbol": "v_Ga–v_N", "level": "(+1/0)", "series": ["Capture at the levels of v_Ga–v_N in wurtzite GaN", "Capture at the (+1/0) level of v_Ga in wurtzite GaN, alone and with a neighbouring defect", "Capture at the (+1/0) level of v_N in wurtzite GaN, alone and with a neighbouring defect"], "method": "Every value is calculated by DFT, and not measured, in our plane-wave PAW DFT code. Each is under its method's name: the screened hybrid HSE06; DD-r²SCAN, which is r²SCAN with a share of 1/ε∞ = 0.184 of unscreened exact exchange; the middle-range hybrid HISS; or plain r²SCAN, whose gap is too narrow. The cell has 156 sites, on r²SCAN's lattice, with one mean-value k-point and smooth cutoffs centred on 480 eV (HSE06 and HISS) and 510 eV (DD-r²SCAN and r²SCAN). Each charge's start came from a search of many sites, shapes and spins in r²SCAN and HSE06, on an earlier build. HSE06 relaxed those starts. To find two states that a downhill path joins, one charge's structure is then given the other charge and relaxed. Each method relaxed both states at those spins, and followed each along the line through the minima, with closed shells kept unpolarised. Lower electronic states were searched for at both minima's structures, and not at the other points. The points take a looser SCF tolerance than the default, which moved a test's energy by under 0.2 meV. Where the carrier leaves its orbital on the defect, the difference of the two curves is extended as a straight line. Levels have Kumagai and Oba's correction (Phys. Rev. B 89, 195205), and count from that method's own band edges. The ions beyond the cell are added, as a second vibration that a point charge displaces, to the relaxation energies, Huang–Rhys factors, light, barriers and cross-sections. Cross-sections follow Alkauskas, Yan and Van de Walle (Phys. Rev. B 90, 075202), on each method's anharmonic curves. All take HSE06's electron–phonon coupling with the bands within 26 meV of the edge, uncorrected for the cell's charge, and a point charge's Sommerfeld factor at HSE06's harmonic mean mass. That analysis is by our own code. There is no spin–orbit coupling, dispersion term, vibrational entropy or narrowing of the gap by vibrations.", "lab_check": {"result": "This kind missed most of the marks that were set before it was compared with measurements. Only its levels passed. The figures are HSE06's, mostly for Si, Ge and GaN, and no gate oxide or silicon nitride was checked.", "levels": "Passed in HSE06 and DD-r²SCAN, and missed in the other two. 55 of 57 were found, and missed by 0.13 eV on average (10% of the gap), and by up to 0.67. DD-r²SCAN's missed by 0.13, HISS's by 0.18 and r²SCAN's by 0.28. Differences within a host missed by 0.14 eV, which is 90% of their mean size, though those over 0.2 eV had the right sign in 93% of pairs. The only three in oxides (Ga₂O₃ and ZnO) were all about 0.4 eV too shallow (34 to 71% of their depth). HSE06's gaps of GaN and AlN are 8% too narrow, and the other hybrids' 5 to 16% too wide. Oxides' gaps may be further off.", "relaxation_energies": "Missed. 20 were too large by 0.17 eV on average (53% of the measured mean), as an offset and not a factor, and the other hybrids' were larger still. In GaN about 0.07 eV of that comes from how the measured ones are defined. Changes within a host were good to 28%, and those over 0.1 eV had the right sign in 96% of pairs. Ten phonon energies were 37% too low, largely as they leave out the ions beyond the cell.", "light": "Missed. All 16 energies were too low, by 0.45 eV on average (17%; DD-r²SCAN's missed by 12% and HISS's by 11%) and by up to 1.3 in ZnO, though changes over 0.2 eV within a host all had the right sign. Ten widths in GaN were within 11% on average, but their order was unreliable.", "cross_sections": "Missed badly. 30 of 44 got a value. The 16 that release under three times their relaxation energy were off by a median factor of 10, and by up to 10⁵. The other 14 were off by a median factor of about 6,000, and by up to 10¹⁰ or more, nearly all too low, as were all 7 at attractive centres.", "barriers": "Missed. The cross-sections' own had a value for only 11, which missed by 0.02 eV on average, or as much as their size. Of the 16 classical barriers on the curves, 8 were under 0.1 eV, and the rest were 0.12 to 2.3 eV. So a high barrier or a small cross-section here doesn't show that the real capture is slow."}, "known_error": "A random sample, of 69 levels of 25 defects, was repeated in HSE06 in a cell about twice as large, at one k-point. In gaps over 2 eV the levels moved by 0.3% of the gap on average, the relaxation energies by 1.5% of their mean and the barriers by 5% of theirs. In narrower gaps those were 1.3%, 7% and 27%, the last mostly in a few cases. Cross-sections typically moved under twofold, but at worst by over 10⁵ (in Ge). By the later, fuller set of those repeats, about one in nine distances between the minima, and one in seven Huang–Rhys factors, moved by 10% or more. Searching 26 crossings in all coordinates changed their barriers by about 20% of their mean, and lowered 5 by over 0.1 eV. In a small cell, VASP's HSE06 repeated 172 sums of the two relaxation energies to 0.3% of their mean in the wider gaps, and to 0.5% in the narrower. In one more it ended in another electronic state, and was 55% higher. A barrier that rests on an extended curve is rough. Searching 61 defects again, with three times the random moves, found a lower state at 7 of their 183 stable charges (4%).", "definitions": "Q is the mass-weighted distance along the straight line from the higher charge's minimum (x = 0) to the lower's (x = 1). A charge's relaxation energy is its energy at the other's structure above its own minimum. Its phonon energy is from the cell's curvature along Q about that minimum, and its Huang–Rhys factor counts the phonons in its relaxation. A barrier on the curves is the least classical energy at which the two states meet, with the carrier at its band's edge. Tunnelling or a crossing off the line can make a real activation energy far lower, and a repulsive centre's field adds to it. Marcus's is (released − λ)²/4λ, for the mean relaxation energy λ, where the two are within twofold. A capture is inverted if it releases more than the final charge's relaxation energy. Light's energies are vertical ones, between the level and that band's edge. They're given where they lie in the gap and both charges keep the carrier on the defect, and don't show that it glows. A width is at half height, for a Gaussian. It takes one vibration along the line for all those in the cell, and so is narrower than they would give wherever soft and stiff ones both take part. A cross-section is for direct capture by many phonons alone, into one final structure, and is the coefficient over √(3kT/m), with the density-of-states mass. It leaves out capture through excited or hydrogen-like states, other vibrations, Auger capture and light, so a real one can be far larger. The carrier is taken to be in its band, though many oxides trap holes by themselves. A host's atom between the sites, with an empty site beside it, has sometimes just swung aside by about 1 Å, with its bonds whole. A small v is a vacancy.", "notes_with_values_in_HSE06_unless_they_name_another_method": ["Some of these results are doubtful; see the notes after them."], "band_gap_eV": {"HSE06": 3.21, "DD-r²SCAN": 3.69, "HISS": 4.06, "r²SCAN": 2.36}, "level_above_valence_band_eV": {"HSE06": 1.23, "DD-r²SCAN": 1.53, "HISS": 1.67, "r²SCAN": 0.75}, "distance_between_the_minima_u½Å": {"HSE06": 1.75, "DD-r²SCAN": 1.75, "HISS": 1.78, "r²SCAN": 1.5}, "longest_move_of_an_atom_Å": {"HSE06": 0.11, "DD-r²SCAN": 0.11, "HISS": 0.11, "r²SCAN": 0.1}, "part_of_each_relaxation_energy_from_ions_beyond_the_cell_eV": 0.14, "states": [{"charge": 1, "net_spin_μB": 1, "structure_in_HSE06": "A 4-fold site of N is empty. A 4-fold site of Ga is empty. The two empty sites are 1.95 Å apart.", "relaxation_energy_eV": {"HSE06": 0.55, "DD-r²SCAN": 0.61, "HISS": 0.71, "r²SCAN": 0.34}, "phonon_energy_meV": {"HSE06": 35, "DD-r²SCAN": 36, "HISS": 38, "r²SCAN": 32}, "Huang_Rhys_factor": {"HSE06": 13.0, "DD-r²SCAN": 14.0, "HISS": 16.0, "r²SCAN": 7.8}}, {"charge": 0, "net_spin_μB": 0, "structure_in_HSE06": "A 4-fold site of N is empty. A 4-fold site of Ga is empty. The two empty sites are 1.95 Å apart.", "relaxation_energy_eV": {"HSE06": 0.65, "DD-r²SCAN": 0.68, "HISS": 0.75, "r²SCAN": 0.51}, "phonon_energy_meV": {"HSE06": 38, "DD-r²SCAN": 39, "HISS": 41, "r²SCAN": 37}, "Huang_Rhys_factor": {"HSE06": 15.0, "DD-r²SCAN": 15.0, "HISS": 16.0, "r²SCAN": 11.0}}], "electron_capture": {"reaction": "v_Ga–v_N(+1) + e⁻ → v_Ga–v_N(0)", "centre": "attractive", "energy_released_eV": {"HSE06": 1.98, "DD-r²SCAN": 2.16, "HISS": 2.39, "r²SCAN": 1.61}, "Marcus's_barrier_eV": {"HSE06": 0.79, "DD-r²SCAN": 0.9, "HISS": 0.94, "r²SCAN": 0.83}, "emitted_light_eV": {"HSE06": 1.33, "DD-r²SCAN": 1.48, "HISS": 1.64, "r²SCAN": 1.1}, "its_width_at_0_K_eV": {"HSE06": 0.42, "DD-r²SCAN": 0.43, "HISS": 0.45, "r²SCAN": 0.39}, "absorbed_light_that_frees_the_carrier_eV": {"HSE06": 2.54, "DD-r²SCAN": 2.77, "HISS": 3.1, "r²SCAN": 1.95}, "doubts_on_the_cross_section": "In HSE06 the capture releases over three times its relaxation energy, where one vibration gives far too little, and other routes usually take over. An attractive centre often captures much faster through its hydrogen-like states.", "direct_multiphonon_cross_section_at_300_K_cm²": {"HSE06": 2.2e-21, "DD-r²SCAN": 1.6e-22, "HISS": 2.7e-23, "r²SCAN": 2.9e-20}, "its_range_among_the_hybrids_in_decades": 1.9, "in_HSE06": {"coupling_eV_per_u½Å": 0.016, "coupling_taken_at": "v_Ga–v_N(+1)", "Sommerfeld_factor_at_300_K": 7.4, "coefficient_at_300_K_cm³_per_s": 5.7e-14, "cross_section_cm²": {"150 K": 4.2e-22, "450 K": 1.5e-20}, "its_activation_energy_near_300_K_eV": 0.1}}, "hole_capture": {"reaction": "v_Ga–v_N(0) + h⁺ → v_Ga–v_N(+1)", "centre": "neutral", "energy_released_eV": {"HSE06": 1.23, "DD-r²SCAN": 1.53, "HISS": 1.67, "r²SCAN": 0.75}, "barrier_rests_on_an_extended_curve_in": "HSE06, DD-r²SCAN, HISS and r²SCAN", "Marcus's_barrier_eV": {"HSE06": 0.16, "DD-r²SCAN": 0.3, "HISS": 0.3, "r²SCAN": 0.06}, "emitted_light_eV": {"HSE06": 0.67, "DD-r²SCAN": 0.92, "HISS": 0.96, "r²SCAN": 0.41}, "its_width_at_0_K_eV": {"DD-r²SCAN": 0.38, "HISS": 0.43, "r²SCAN": 0.29}, "absorbed_light_that_frees_the_carrier_eV": {"HSE06": 1.88, "DD-r²SCAN": 2.21, "HISS": 2.42, "r²SCAN": 1.26}, "direct_multiphonon_cross_section_at_300_K_cm²": {"HSE06": 1.9e-16, "DD-r²SCAN": 3.8e-18, "HISS": 8.4e-18, "r²SCAN": 5.5e-16}, "its_range_among_the_hybrids_in_decades": 1.7, "in_HSE06": {"coupling_eV_per_u½Å": 0.036, "coupling_taken_at": "v_Ga–v_N(+1)", "Sommerfeld_factor_at_300_K": 1.0, "coefficient_at_300_K_cm³_per_s": 1.9e-09, "cross_section_cm²": {"150 K": 1.3e-16, "450 K": 3.3e-16}, "its_activation_energy_near_300_K_eV": 0.03}}, "agreement_between_methods": {"the_level_lies": {"in the gap's lower half": "HSE06, DD-r²SCAN, HISS and r²SCAN"}, "the_lower_barrier_on_the_curves_is": {"the hole's": "HSE06, DD-r²SCAN, HISS and r²SCAN"}, "the_electron's_capture_is": {"inverted": "HSE06, DD-r²SCAN, HISS and r²SCAN"}, "the_hole's_capture_is": {"inverted": "HSE06, DD-r²SCAN, HISS and r²SCAN"}, "range_of_λ_among_the_hybrids_as_percent_of_its_mean": 19}, "atoms_in_HSE06": {"orbital_that_takes_the_carrier": "By Löwdin's projections at x = 0.5 and one k-point, which can make like atoms differ, it has 68% on N3 (mostly p), and 4% on the half of the atoms that is furthest from the defect.", "bonds_and_near_distances_that_change_most_Å_from_+1_to_0": ["Ga6–N3 1.928 → 1.847", "Ga5–N3 1.918 → 1.842", "Ga4–N3 1.928 → 1.858", "N2–N1 3.352 → 3.418", "N5–Ga6 1.931 → 1.975", "N2–N3 3.472 → 3.434", "Ga4–N6 1.961 → 1.999", "Ga5–N4 1.950 → 1.986", "N3–N1 3.455 → 3.427"], "shortest_distances_between_a_vacancy's_neighbours_Å": ["N–N 3.35 → 3.42 (3.18 in the perfect crystal)", "N–N 3.46 → 3.43 (3.18 in the perfect crystal)", "N–N 3.47 → 3.43 (3.18 in the perfect crystal)", "Ga–Ga 3.83 → 3.84 (3.18 in the perfect crystal)", "Ga–Ga 3.89 → 3.90 (3.18 in the perfect crystal)", "Ga–Ga 3.91 → 3.89 (3.18 in the perfect crystal)"], "columns": "atom | place at x = 0, in Å from the defect's middle | move to x = 1, in Å | moments at x = 0 and 1, in μB | Bader charges likewise", "nearest_atoms": ["N1 | -0.79 -0.43 2.36 | 0.02 -0.02 0.06 | 0.03 0.00 | -1.65 -1.66", "N2 | -0.79 -2.38 -0.37 | 0.02 -0.04 -0.01 | 0.03 0.00 | -1.65 -1.65", "N3 | -2.60 0.58 -0.41 | 0.10 -0.04 0.03 | 0.75 0.00 | -1.22 -1.66", "Ga1 | 2.69 -0.67 0.46 | 0.00 0.00 0.00 | 0.00 0.00 | 1.59 1.59", "Ga2 | 0.79 2.66 0.47 | -0.02 -0.01 -0.01 | 0.00 0.00 | 1.59 1.59", "Ga3 | 0.78 0.44 -2.75 | -0.02 -0.01 0.01 | 0.00 0.00 | 1.61 1.60", "N4 | -0.80 3.22 -0.33 | -0.01 0.01 0.00 | 0.00 0.00 | -1.67 -1.67", "Ga4 | -4.00 -0.50 0.35 | 0.08 0.06 -0.04 | 0.02 0.00 | 1.70 1.69", "Ga5 | -2.39 2.33 0.36 | -0.02 -0.08 -0.04 | 0.03 0.00 | 1.71 1.69", "Ga6 | -2.40 0.45 -2.32 | -0.01 0.01 0.10 | 0.03 0.00 | 1.71 1.69", "N5 | -0.82 -0.48 -2.94 | -0.01 0.00 -0.01 | 0.01 0.00 | -1.66 -1.66", "N6 | -5.58 0.46 -0.32 | -0.02 0.00 0.01 | 0.03 0.00 | -1.68 -1.69"]}, "curves_in_HSE06": {"columns": "x | Q in u½Å | the cell's energy in eV above its own minimum, of v_Ga–v_N(+1) | of v_Ga–v_N(0). Brackets mark a point that the curve leaves out, as one charge's electrons are changing their state there or before it, and a dash one that wasn't obtained.", "points": ["-2.44 | -4.26 | 2.586 | (4.993)", "-1.77 | -3.09 | 1.391 | 3.449", "-1.15 | -2.01 | 0.596 | 2.196", "-0.56 | -0.98 | 0.142 | 1.206", "0.00 | 0.00 | 0.000 | 0.511", "0.25 | 0.44 | 0.028 | 0.291", "0.50 | 0.87 | 0.110 | 0.130", "0.75 | 1.31 | 0.243 | 0.033", "1.00 | 1.75 | (0.411) | 0.000", "1.52 | 2.65 | (0.594) | 0.144", "2.05 | 3.58 | – | 0.605", "2.59 | 4.52 | – | 1.404", "3.15 | 5.51 | – | 2.602"]}, "host_crystal": {"primitive_cell_Å": ["3.1839 0.0000 0.0000", "-1.5920 2.7574 0.0000", "0.0000 0.0000 5.1846"], "supercell_matrix": [[3, -1, 1], [-2, -3, 2], [1, -2, -2]], "nearest_image_Å": 12.6, "means_over_directions_in_r²SCAN": {"optical_permittivity": 5.43, "static_permittivity": 9.95, "mean_longitudinal_optical_phonon_meV": 91}, "masses_of_one_band_and_valley_in_HSE06": {"electron": {"density_of_states": 0.2, "harmonic_mean": 0.2}, "hole": {"density_of_states": 1.4, "harmonic_mean": 0.51}}}, "notes_on_the_results": {"notes_with_values_in_HSE06_unless_they_name_another_method": ["In HSE06 the carrier changes its orbital on the defect between the minima. The curves keep to one orbital, so barriers beyond that change are less sure."]}, "run_times": ["HSE06 relaxation and search for lower electronic states in our DFT code, 3 runs (154 atoms): 19 to 23 s each on one H200.", "HSE06 in our DFT code: both charges' relaxations, the points of both curves, and the searches for lower electronic states (154 atoms): 219 s on one H200.", "HSE06 relaxation of the perfect supercell, and band edges in the primitive cell, in our DFT code (156 atoms): 19 s on one H200.", "HSE06 electron–phonon couplings with the band edges in our DFT code (154 atoms): 104 s on one H200.", "DD-r²SCAN in our DFT code: both charges' relaxations, the points of both curves, and the searches for lower electronic states (154 atoms): 212 s on one H200.", "DD-r²SCAN relaxation of the perfect supercell, and band edges in the primitive cell, in our DFT code (156 atoms): 17 s on one H200.", "HISS in our DFT code: both charges' relaxations, the points of both curves, and the searches for lower electronic states (154 atoms): 206 s on one H200.", "HISS relaxation of the perfect supercell, and band edges in the primitive cell, in our DFT code (156 atoms): 28 s on one H200.", "r²SCAN in our DFT code: both charges' relaxations, the points of both curves, and the searches for lower electronic states (154 atoms): 441 s on 32 vCPUs (AMD EPYC).", "r²SCAN relaxation of the perfect supercell, and band edges in the primitive cell, in our DFT code (156 atoms): 12 s on one H200."]}